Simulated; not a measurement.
{"formula": "Si5O(PO4)6", "space_group": "R-3", "property": "elastic stiffness", "method": {"name": "r²SCAN, from the stresses under strains of about 1% with the atoms relaxed, at 0 K", "program": "dft", "known_error": "In our tests of r²SCAN on semiconductors and insulators without moments, the bulk modulus was typically 6% from the measured one (167 crystals), and the shear modulus 4%, mostly too high (57)."}, "notes": ["The constants are the independent ones, in Voigt's notation, with x along a and y in the plane of a and b.", "The first three moduli are a polycrystal's, as Hill's means of Reuss's and Voigt's bounds, and they give the sound speeds and the Debye temperature. The hydrostatic bulk modulus is a single crystal's, in the limit of zero pressure. The minimum conductivity is Cahill's estimate of what vibrations alone would carry in the same solid fully disordered, at high temperature, and isn't the crystal's.", "An elastically stable crystal can still have unstable vibrations.", "The remaining notes are on the crystal's structure and ground state.", "The gap in r²SCAN is typically 20 to 30% too narrow, by our tests."], "structure": {"cell": {"a": 7.868, "c": 24.196}, "sites": [["Si", "3a", 0, 0, 0], ["Si", "6c", 0, 0, 0.1799], ["Si", "6c", 0, 0, 0.4342], ["P", "18f", 0.0191, 0.2856, 0.9075], ["O", "3b", 0, 0, 0.5], ["O", "18f", 0.0206, 0.8188, 0.4101], ["O", "18f", 0.0647, 0.2092, 0.9593], ["O", "18f", 0.0804, 0.8742, 0.7783], ["O", "18f", 0.0828, 0.87, 0.1374]], "relaxed_in": "r²SCAN", "starting_structure": "a calculated one from the Materials Project"}, "values": {"bulk_modulus_GPa": 88.4, "shear_modulus_GPa": 71.3, "young_modulus_GPa": 169, "poisson_ratio": 0.18, "elastically_stable": true, "elastic_constants_GPa": {"C11": 172, "C12": 8.3, "C13": 61.1, "C33": 217, "C44": 68.7, "C14": 2.3, "C15": 6.4}, "density_g_per_cm3": 2.79, "hydrostatic_bulk_modulus_GPa": 85.5, "bulk_modulus_bounds_GPa": [85.5, 91.3], "shear_modulus_bounds_GPa": [70.1, 72.5], "universal_anisotropy_index": 0.24, "bulk_over_shear_modulus": 1.24, "young_moduli_along_x_y_z_GPa": [154, 154, 176], "linear_compressibilities_along_x_y_z_per_TPa": [4.93, 4.93, 1.83], "longitudinal_sound_speed_km_per_s": 8.11, "transverse_sound_speed_km_per_s": 5.06, "mean_sound_speed_km_per_s": 5.57, "debye_temperature_K": 724, "minimum_lattice_thermal_conductivity_W_per_m_K": 1.9}, "ground_state": {"method": "r²SCAN", "program": "dft", "energy_above_hull_meV_per_atom": 0, "magnetic_order": "none"}, "run_times": {"this_property": ["r²SCAN relaxation in a fixed cell for the elastic constants, 5 runs (36 atoms, 4×4×4 k-mesh): from 14 s (3 steps) to 39 s (5 steps) on 16 vCPUs (AMD EPYC), summing to 2.7 min."]}}